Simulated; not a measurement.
{"what": "the O 1s and In 3d XPS lines at a defect", "defect": "interstitial H", "place": "2.1 Å into the amorphous In₂O₃ from interface 2, amorphous In₂O₃ over amorphous HfO₂", "stack": "amorphous HfO₂ on amorphous In₂O₃", "series": ["XPS lines: interstitial H in a stack of amorphous HfO₂ on amorphous In₂O₃, by its depth at interface 2, amorphous In₂O₃ over amorphous HfO₂"], "model": "The clean cell has 250 atoms and is 11.0 × 11.0 Å in the plane. It repeats 14 Å of amorphous In₂O₃ and 12 Å of amorphous HfO₂, with no vacuum. The periodic stack has 14 Å of amorphous In₂O₃ and 12 Å of amorphous HfO₂, with two abrupt interfaces and no hydrogen. Both glasses were melted and quenched together, with walls to keep their cations from mixing, on the learned potential NEP89, and then annealed on the learned potential PET-MAD, while a restraint kept the layers from polarising along the normal. This one was chosen from 8 that r²SCAN relaxed, by their energies, gaps, built-in fields and odd coordinations. r²SCAN aged it by keeping whichever of 420 local disturbances lowered it without ordering the glass further, and relaxed its atoms and its period at a fixed area. It is one model of many possible local structures.", "method": "XPS binding energies by ΔSCF in VASP 6.6.1, with plane waves to 420 eV and PAW potentials, in the screened hybrid HSE06, the meta-GGA r²SCAN and the GGA PBEsol, each self-consistent. A binding energy is the total energy with one core electron taken from one atom, less the ground state's, with the atoms held. The valence electrons relax about the hole. The hole is spherical and has no spin, and the other core electrons are frozen, so there are no multiplets, spin–orbit splittings, satellites or widths. The structures were relaxed beforehand in our DFT code's HSE06. The runs have the one k-point (¼, ¼, ¼). The electron leaves the cell, and the hole's periodic images are removed by this study's own solution of Komsa and Pasquarello's model, with the layers' calculated optical permittivities. That leaves a lone hole at its nearest interface, with the thick layer on each side going on for ever, and with any layer of under 8.5 Å between them as it is. No layer has free carriers. The defect has the lowest form that a search found near its site, from starts that were built by rule or proposed by learned potentials. It's named as it was built, and its bonds show what it became. Only a few of the added and near atoms have a hole. Most near ones were picked for a bond to an added atom or for the largest change of their potential in our DFT code, so they aren't typical. Each charge has the spin that a search for lower electronic states found in our DFT code, and keeps it with the hole. Of the charges that stayed at the defect, those given are up to three that HSE06 has lowest as the Fermi level crosses the upper half of the gap of amorphous In₂O₃, with the one at its top, and the neutral one of a bare O vacancy. None under −4 was tried, and those over +4 only for some impurities and added protons. The defect's own images are removed by that model too, with static permittivities, and its cell is lined up with the clean stack at the far atoms. The PAW files are H, Hf_sv_GW, In_d and O. VASP's warning from BRMIX comes once, as a charged cell's run starts from neutral atoms' densities, and is harmless there. Where mixing didn't settle, a run went on by direct minimisation, and any error from FEXCP is that first try's.", "known_errors": "Against measurements, this study's HSE06 values (r²SCAN's at metals) were off on average by 0.32 eV (28.4%) in 55 shifts of atoms at interfaces or defects (with the right sign in 50 of the 51 of 0.3 eV or more), 0.33 eV (12.1%) in 16 shifts between layers (with the right sign in 16 of the 16 of 0.3 eV or more) and 0.42 eV (42% of a typical shift of 1 eV) in 38 lines counted from another element's or from a metal's Fermi level. Our marks are 25% with nine right signs in ten for each of the first two groups, and 0.5 eV for the third. By those, the first misses. Without GeO₂'s values, whose miss led us to change Ge's PAW file, the first group was 0.29 eV (26.6%) off, and the first misses. 49 more measured values have no calculated one. A measured peak's assignment to a bonding is itself often inferred, and some were measured on another shell, as Ga's and Ge's 3d. Of the shifts in the first two groups, O's 12 were 0.50 eV (32.1%) off; In's 2 were 0.20 eV (41%) off, too small. As a test of the frozen core, HSE06's shifts between gas molecules were set against all-electron ΔSCF in PySCF: O 1s was, on average over 15 shifts, 0.02 eV (1%) off; In 3d was, in one shift, within 0.01 eV (1%). In r²SCAN, a cell of twice the area moved six shifts in three clean stacks by up to 0.04 eV (4% of a shift of 1 eV), and a 4 × 4 mesh of k-points by up to 0.01. A shift between two layers includes this model's interface dipole. Its error can only be judged from the band offsets, which have the functional's own error too. Over this study's defects the size checks average 0.02, 0.03 and 0.07 eV at charges 0, ±1 and ±2 (about 9, 3 and 6% of the initial-state changes), though far-reaching forms have none. At ±3 and ±4, where few have one, the correction for the defect's images averages 0.4 eV (25%). No higher charge has one, so those are the least sure. ", "conventions": "A shift is positive where the binding energy is higher, and counts from a layer's mean line in the clean stack: O 1s and In 3d from that of the amorphous In₂O₃. A mean line is that of the layer's regular inner atoms, with their mean initial state and the mean screening of up to three of them. A shift's initial-state part is that of the core's Kohn–Sham level in the ground state, and its final-state part is the rest, which comes from how the hole is screened. Each binding energy is calculated as a difference from the same line in a gas, and put on an absolute scale by the measured O 1s at 539.9 eV in H₂O (as given in Huang, J. Chem. Theory Comput., 20, 7990, 2024). A shift uses no measured value. The valence edge of amorphous In₂O₃ is its bulk's, at the layer's middle in the clean stack, in each functional's own bands, and a crystal's includes spin–orbit coupling. Its distance from this cell's last filled level is our DFT code's, with r²SCAN's for PBEsol. A measurement from the Fermi level is higher by that level's height over the edge. An IAO charge is an atom's charge in our DFT code's intrinsic atomic orbitals, in HSE06, without the hole. Atoms keep their numbers in the clean stack. A depth counts from the plane that divides two layers, which an interface's own atoms can lie on either side of. Interface 1 is amorphous In₂O₃ under amorphous HfO₂. Interface 2 is amorphous In₂O₃ over amorphous HfO₂. Added atoms follow the last. A change is an atom's binding energy with the defect, less its own in the clean stack. Places in Å count from the defect's centre, with z across the layers. A size check is what a cell of twice the area, relaxed again, would add to a line's initial-state part, going by the potential at that atom in our DFT code's HSE06. The values don't include it.", "mean_lines_of_the_clean_stack": [{"line": "In 3d", "layer": "amorphous In₂O₃", "inner_atoms": 30, "of_which_a_hole_counts_in_the_mean": 3, "shift_eV": "the zero", "In 3d binding energy from the valence edge of amorphous In₂O₃, less that of gaseous InCl₃ from the vacuum, eV": {"HSE06": -11.24, "r²SCAN": -10.57, "PBEsol": -10.33}, "standard_deviation_of_their_initial_state_shifts_in_PBEsol_eV": 0.19, "slope_of_the_layer's_initial_state_shifts_along_z_in_PBEsol_eV_per_nm": -0.18, "part of the line that is screening by the other layers, in the continuum model, eV": 0.0}, {"line": "O 1s", "layer": "amorphous In₂O₃", "inner_atoms": 43, "of_which_a_hole_counts_in_the_mean": 3, "shift_eV": "the zero", "O 1s binding energy from the valence edge of amorphous In₂O₃, eV": {"HSE06": 527.44, "r²SCAN": 528.15, "PBEsol": 528.51}, "standard_deviation_of_their_initial_state_shifts_in_PBEsol_eV": 0.33, "slope_of_the_layer's_initial_state_shifts_along_z_in_PBEsol_eV_per_nm": -0.18, "part of the line that is screening by the other layers, in the continuum model, eV": 0.0}, {"line": "O 1s", "layer": "amorphous HfO₂", "inner_atoms": 40, "of_which_a_hole_counts_in_the_mean": 3, "shift_eV": {"HSE06": 0.18, "r²SCAN": 0.19, "PBEsol": 0.23}, "O 1s binding energy from the valence edge of amorphous In₂O₃, eV": {"HSE06": 527.63, "r²SCAN": 528.35, "PBEsol": 528.74}, "standard_deviation_of_their_initial_state_shifts_in_PBEsol_eV": 0.23, "slope_of_the_layer's_initial_state_shifts_along_z_in_PBEsol_eV_per_nm": 0.0, "part of the line that is screening by the other layers, in the continuum model, eV": 0.0}], "the_same_atoms_in_the_clean_stack": [{"atom": "O216", "place": "3.0 Å into the amorphous In₂O₃ from interface 2", "bonds_angstrom": {"In28": 2.062, "In14": 2.115, "In35": 2.131}, "bond_angles_degrees": [117, 120, 123], "iao_charge": -0.84, "O 1s shift, eV": {"HSE06": -0.06, "r²SCAN": -0.05, "PBEsol": -0.07}, "parts_of_PBEsol's_shift_eV": {"initial_state": -0.16, "final_state": 0.09}}, {"atom": "In35", "place": "3.4 Å into the amorphous In₂O₃ from interface 2", "bonds_angstrom": {"O78": 2.047, "O211": 2.102, "O216": 2.131, "O73": 2.174, "O184": 2.181}, "iao_charge": 1.25, "In 3d shift, eV": {"HSE06": -0.05, "r²SCAN": -0.06, "PBEsol": -0.03}, "parts_of_PBEsol's_shift_eV": {"initial_state": -0.08, "final_state": 0.05}}], "with_the_defect": [{"charge": "+1", "net_spin_moment_mu_B": 0, "Fermi levels at which our DFT code's HSE06 has it lowest of the charges that stayed at the defect, in eV over the valence edge of amorphous In₂O₃ where that layer comes nearest, in a gap of 2.04 eV": [0.0, 2.04], "place": "2.1 Å into the amorphous In₂O₃ from interface 2", "new_bonds_angstrom": {"In35–O101": 2.19, "Hf138–O215": 2.6, "O216–H251": 0.97}, "broken_bonds_angstrom": {"In35–O216": 2.94}, "atoms_with_a_hole": [{"atom": "O216", "which": "bonded to the added H", "place": "2.7 Å into the amorphous In₂O₃ from interface 2", "bonds_angstrom": {"H251": 0.971, "In28": 2.094, "In14": 2.184}, "bond_angles_degrees": [110, 114, 129], "iao_charge": -0.76, "O 1s shift, eV": {"HSE06": 1.78, "r²SCAN": 1.78, "PBEsol": 1.55}, "parts_of_PBEsol's_shift_eV": {"initial_state": 0.71, "final_state": 0.84}, "change_eV": {"HSE06": 1.85, "r²SCAN": 1.83, "PBEsol": 1.62}, "parts_of_PBEsol's_change_eV": {"initial_state": 0.87, "final_state": 0.75}, "size_check_eV": -0.06}, {"atom": "In35", "which": "2.7 Å from the defect's centre", "place": "3.5 Å into the amorphous In₂O₃ from interface 2", "bonds_angstrom": {"O78": 2.08, "O211": 2.143, "O184": 2.146, "O73": 2.155, "O101": 2.19}, "iao_charge": 1.24, "In 3d shift, eV": {"HSE06": 0.35, "r²SCAN": 0.33, "PBEsol": 0.31}, "parts_of_PBEsol's_shift_eV": {"initial_state": 0.3, "final_state": 0.01}, "change_eV": {"HSE06": 0.4, "r²SCAN": 0.39, "PBEsol": 0.35}, "parts_of_PBEsol's_change_eV": {"initial_state": 0.38, "final_state": -0.03}, "size_check_eV": -0.02}], "near_atoms_angstrom": {"H251": [0.0, 0.0, 0.0], "O216": [0.27, -0.72, 0.6], "O184": [-1.42, 1.28, -0.45], "In28": [2.01, -0.18, 1.62], "In35": [-2.19, 0.65, 1.45], "O100": [1.3, 1.64, -1.75], "In14": [-0.38, -2.7, -0.05], "O211": [-2.57, -1.01, 0.15], "O215": [-0.51, -1.87, -2.09], "Hf138": [-2.46, -0.2, -1.71], "O74": [1.93, 1.91, 1.65], "Hf152": [-0.55, 2.56, -1.82], "O78": [-1.01, 2.13, 2.32], "In6": [1.17, -0.89, -3.01], "O248": [2.74, -1.02, -1.69], "O65": [-1.41, 1.04, -2.94], "O67": [0.95, -0.01, 3.56]}, "PBEsol's initial-state changes of the near atoms' lines, with no hole, eV": {"O216 1s": 0.87, "O184 1s": 0.03, "In28 3d": 0.14, "In35 3d": 0.38, "O100 1s": 0.11, "In14 3d": 0.26, "O211 1s": 0.17, "O215 1s": 0.38, "Hf138 4f": 0.19, "O74 1s": 0.21, "Hf152 4f": 0.08, "O78 1s": 0.13, "In6 3d": 0.18, "O248 1s": 0.13, "O65 1s": 0.03, "O67 1s": 0.32}}], "agreement_of_the_functionals_on_the_changes": {"margin": 0.1, "all methods": {"on_each_atom's_sign": {"agree": 2, "disagree": 0}, "on_each_pair's_order": {"agree": 1, "disagree": 0}}, "r²SCAN against HSE06": {"on_each_atom's_sign": {"agree": 2, "disagree": 0}, "on_each_pair's_order": {"agree": 1, "disagree": 0}, "mean_difference": -0.015, "mean_absolute_difference_as_percent_of_the_mean_size": 1.3, "mean_absolute_difference_in_changes_between_atoms_as_percent_of_their_mean_size": 0.7}, "PBEsol against HSE06": {"on_each_atom's_sign": {"agree": 2, "disagree": 0}, "on_each_pair's_order": {"agree": 1, "disagree": 0}, "mean_difference": -0.14, "mean_absolute_difference_as_percent_of_the_mean_size": 12.4, "mean_absolute_difference_in_changes_between_atoms_as_percent_of_their_mean_size": 12.4}}, "median minutes for one hole on 32 CPUs, with each functional starting from the last one's orbitals": {"PBEsol": 7.0, "r²SCAN": 6.2, "HSE06": 48.5}, "run_times": ["single points of the ground state in VASP, in PBEsol, then r²SCAN, then HSE06, 2 runs (250 to 251 atoms): 4,957 to 5,432 s each on 32 vCPUs (AMD EPYC, Intel Xeon).", "single points with a core hole in VASP, in PBEsol, then r²SCAN, then HSE06, 13 runs (250 to 251 atoms): 3,056 to 7,631 s each on 32 vCPUs (AMD EPYC, Intel Xeon)."]}